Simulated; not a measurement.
{"formula": "K8I3BrCl4", "space_group": "R-3m", "property": "relaxed structure and formation energy", "method": {"name": "r²SCAN+rVV10", "program": "dft"}, "notes": ["A learned potential took the relaxation's first steps, and DFT finished it. No distortion of lower symmetry was looked for, except any that an order of spins or orbitals brings, so the crystal may be unstable against one.", "The values with spin–orbit coupling rest on a further run, with no atom moved. All the others leave it out.", "The hull is built from a list of measured and predicted phases of these elements, in the same method. Most of those were relaxed by a learned potential and then loosely by DFT, which in a few left the potential's cell as it was.", "A label such as K1 counts that element's sites, in the structure's order.", "The formation energy is relative to bcc K, solid I₂, solid Br₂ and Cl₂ molecules.", "Our list of phases has no other structure of this formula, so none was compared.", "The gap of a halide in r²SCAN+rVV10 is typically 25 to 35% too narrow, by our tests.", "With spin–orbit coupling a gap in r²SCAN+rVV10 is usually too narrow, so it needn't be nearer the real one than the gap without."], "caution": "Some of these results are doubtful; see the notes after them.", "values": {"formation_energy_eV_per_atom": -2.008, "energy_above_hull_meV_per_atom": 19, "cohesive_energy_eV_per_atom": 3.16, "band_gap_eV": 4.47, "density_g_per_cm3": 2.69, "volume_Å3_per_atom": 35.36, "magnetic_order": "none", "formation_energy_with_spin_orbit_eV_per_atom": -2.002, "band_gap_with_spin_orbit_eV": 4.19, "dimensions_of_bonding": 3, "is_polar": false, "nearest_neighbours_Å": {"K–Cl": 3.15, "K–Br": 3.34, "K–I": 3.42}, "neighbours": {"K1": "3 Cl at 3.15 Å and 3 I at 3.42 Å [KCl₃I₃ octahedron, angles 85 to 95°]", "K2": "3 Cl (2 at 3.15 and 1 at 3.23 Å), 1 Br at 3.34 Å and 2 I at 3.42 Å [KCl₃BrI₂ octahedron, angles 85 to 95°]", "I": "6 K at 3.42 Å", "Br": "6 K at 3.34 Å", "Cl1": "6 K at 3.23 Å", "Cl2": "6 K at 3.15 Å"}, "lowest_mixture_of_other_formulas": [{"formula": "KCl", "space_group": "Fm-3m", "share_of_atoms": 0.5, "formation_energy_eV_per_atom": -2.288, "structure_is_from": "the Materials Project"}, {"formula": "KI", "space_group": "Fm-3m", "share_of_atoms": 0.375, "formation_energy_eV_per_atom": -1.693, "structure_is_from": "the Materials Project"}, {"formula": "KBr", "space_group": "Fm-3m", "share_of_atoms": 0.125, "formation_energy_eV_per_atom": -1.979, "structure_is_from": "the Materials Project"}], "energy_above_that_mixture_meV_per_atom": 19}, "structure": {"cell": {"a": 9.272, "c": 22.8}, "sites": [["K", "6c", 0, 0, 0.2604], ["K", "18h", 0.1628, 0.8372, 0.5914], ["I", "9d", 0.5, 0, 0.5], ["Br", "3b", 0, 0, 0.5], ["Cl", "3a", 0, 0, 0], ["Cl", "9e", 0.5, 0, 0]], "relaxed_in": "r²SCAN+rVV10", "before_relaxation": {"source": "a calculated one from the Alexandria database", "space_group": "R-3m", "cell": {"a": 9.474, "c": 23.441}, "sites": [["K", "6c", 0, 0, 0.2597], ["K", "18h", 0.163, 0.837, 0.5908], ["I", "9d", 0.5, 0, 0.5], ["Br", "3b", 0, 0, 0.5], ["Cl", "3a", 0, 0, 0], ["Cl", "9e", 0.5, 0, 0]]}}, "notes_on_the_results": {"notes": ["No moments survive from a start with parallel spins.", "Whether the band gap is direct is left open, since the calculated cell is nearly 4 copies of a smaller one, whose bands it folds together."], "on_the_method": {"known_error": "On compounds with a large volume per atom in our tests, it missed measured formation enthalpies by 0.06 eV per atom and volumes by 1.7% on average. Its competing phases and elements may have used any of our builds. Put on one zero, their energies agreed within 0.13 meV per atom in nine of ten, but about one magnetic run in fifty ended in another state."}}, "run_times": {"relaxation_and_ground_state": ["The learned potential PET-MAD, first guess at the structure, which DFT may not use (16 atoms): 10 s on 4 vCPUs (Intel Xeon).", "r²SCAN+rVV10 single point, 2 runs (16 atoms, 16 k-points): 9 s and 23 s (spin-polarised) on 4 vCPUs (Intel Xeon).", "r²SCAN+rVV10 relaxation, 2 runs (16 atoms): 9 s (4×4×4 k-mesh, 2 steps) and 13 s (16 k-points, 5 steps) on 16 vCPUs (Intel Xeon).", "r²SCAN+rVV10 single point with band energies (16 atoms, 16 k-points, bands at 30 k-points): 10 s on 16 vCPUs (Intel Xeon).", "r²SCAN+rVV10 single point with band energies (16 atoms, 16 k-points, bands at 7 k-points): 15 s on 4 vCPUs (Intel Xeon).", "r²SCAN+rVV10+SOC single point with band energies, 2 runs (16 atoms, 16 k-points): 8 s (bands at 7 k-points) and 14 s (with a search for the band edges over many further k-points) on 16 vCPUs (Intel Xeon).", "Together these used 18 vCPU-minutes."]}}